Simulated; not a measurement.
{"formula": "KVO2(SO4)·3H2O", "space_group": "P2_1", "property": "surface energy and band edges", "of": {"face": "(0 1 0)", "terminations": ["half a plane of H, with OH at 0.53 Å, K at 1.09 Å, O at 1.43 Å, O at 1.69 Å, H at 1.84 Å, O at 2.07 Å, O at 2.31 Å, VS at 2.55 Å, O at 3.12 Å, O at 3.84 Å, O2H2 at 3.98 Å, 2 H at 4.81 Å and OH at 5.36 Å beneath it as cut", "half a plane of H, with O2H2 at 0.81 Å, O at 0.95 Å, O at 1.67 Å, VS at 2.24 Å, O at 2.48 Å, O at 2.73 Å, H at 2.95 Å, O at 3.10 Å, O at 3.37 Å, K at 3.70 Å, OH at 4.26 Å, 2 H at 4.81 Å and O2H2 at 5.64 Å beneath it as cut"]}, "method": {"name": "r²SCAN on a slab, with HSE06 for the band edges that are marked so", "program": "dft", "known_error": "We haven't tested such a face's values against measurement."}, "notes": ["The cut leaves half of one plane on each side, and a face that ends in a whole plane can have very different values.", "The cut breaks 7.7 K–O (2.90 to 2.97 Å) and 2.6 H–O (1.00 Å) bonds per nm², besides 5.2 H···O (1.70 to 1.81 Å) hydrogen bonds, for the two new faces together.", "The slab's two sides differ, so its energy and stress are their means, and any pair of numbers is in the order of the terminations.", "The slab is bare and stoichiometric. A learned potential (PET-OMat) chose its cut and starting positions, from which r²SCAN relaxed it, with its middle held. A reconstruction may have been missed.", "The remaining notes are on the crystal's structure and ground state.", "In a chromate or an alkali metal's vanadate, the gap in r²SCAN can be too wide, as four were by 15 to 23% in our tests."], "caution": "Some of these results are doubtful; see the notes after them.", "values": {"mean_surface_energy_J_per_m2": 0.35, "ionisation_energy_eV": null, "electron_affinity_eV": null, "mean_tensile_surface_stress_averaged_over_directions_N_per_m": -0.1, "outer_atoms_move_out_from_slab_middle_A": [{"H": -0.2}, {"H": -0.08}]}, "structure": {"cell": {"a": 6.199, "b": 9.666, "c": 6.536, "beta": 107.1}, "sites": [["K", "2a", 0.1963, 0, 0.1868], ["V", "2a", 0.1162, 0.3459, 0.3747], ["H", "2a", 0.0368, 0.1131, 0.6584], ["H", "2a", 0.1841, 0.6174, 0.2606], ["H", "2a", 0.2677, 0.5583, 0.6941], ["H", "2a", 0.3095, 0.4229, 0.8201], ["H", "2a", 0.3914, 0.6937, 0.0764], ["H", "2a", 0.4722, 0.2015, 0.6862], ["S", "2a", 0.4189, 0.8516, 0.7338], ["O", "2a", 0.0418, 0.2903, 0.1325], ["O", "2a", 0.0571, 0.5579, 0.2744], ["O", "2a", 0.1834, 0.2048, 0.5209], ["O", "2a", 0.1849, 0.8739, 0.5833], ["O", "2a", 0.2059, 0.4654, 0.6939], ["O", "2a", 0.3765, 0.716, 0.2162], ["O", "2a", 0.4328, 0.3993, 0.3982], ["O", "2a", 0.4535, 0.7044, 0.7852], ["O", "2a", 0.4555, 0.9378, 0.9228]], "relaxed_in": "r²SCAN", "starting_structure": "a calculated one from the Materials Project", "slab": {"atoms": 108, "thickness_A": 29.0, "surface_cell": {"a": 6.2, "b": 6.54, "gamma": 107.1}}}, "ground_state": {"method": "r²SCAN", "program": "dft", "energy_above_hull_meV_per_atom": 3, "magnetic_order": "none"}, "notes_on_the_results": {"notes": ["Once relaxed, the slab seems to have an electric field inside, which tilts its levels from one face to the other. So its levels are unreliable, and aren't given as values.", "Relaxing forms new H–O bonds of 0.96 Å in place of severed ones.", "It moves O atoms by up to 2.0 Å, so the values are of a face that has rearranged, and may no longer end as it was cut.", "The slab has a gap of at most 0.2 eV, because its faces have states of their own or charge passes between them. Moments or a larger reconstruction could widen the gap and lower the energy."]}, "run_times": {"this_property": ["The learned potential PET-OMat, first guess at the structure, which DFT may not use (36 atoms): 19 s on 4 vCPUs (AMD EPYC).", "The learned potential PET-OMat, screening and relaxations of candidate slabs, 5 runs: from 2.9 min (at most 128 atoms, 1 face) to 18 min (at most 128 atoms, 12 faces) on 16 vCPUs, summing to 34 min.", "r²SCAN relaxation in a fixed cell, 6 runs (cell with vacuum): from 40 s (72 atoms, 6 k-points, 8 steps) to 91 s (108 atoms, 9 k-points, 9 steps) on 16 vCPUs (AMD EPYC), summing to 6.2 min.", "r²SCAN single point, 16 runs: from 11 s (36 atoms, 48 k-points) to 3.9 min (108 atoms, 81 k-points, cell with vacuum) on 16 vCPUs (AMD EPYC), summing to 11 min.", "r²SCAN single point with band energies, 3 runs (108 atoms, cell with vacuum): from 61 s (12 k-points, bands at 14 k-points) to 1.7 min (25 k-points, bands at 20 k-points) on 16 vCPUs (AMD EPYC), summing to 3.8 min.", "r²SCAN single point with band energies, 2 runs (36 atoms, bands at 1 k-point): 21 s (20 k-points) and 22 s (24 k-points) on 4 vCPUs (AMD EPYC).", "HSE06 single point with band energies (36 atoms, 20 k-points, bands at 3 k-points): 26 s on 16 vCPUs (AMD EPYC).", "HSE06 single point, 3 runs (72 atoms, cell with vacuum): from 54 s (4 k-points) to 99 s (9 k-points) on 16 vCPUs (AMD EPYC), summing to 3.7 min.", "Together these used 16 vCPU-hours.", "These runs were for 3 cuts of its faces together."]}}